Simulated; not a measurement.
{"formula": "RbCdPuS3", "space_group": "P2_1/m", "property": "electric field gradients and quadrupole couplings", "method": {"name": "r²SCAN+rVV10", "program": "dft", "known_error": "In our tests on 74 crystals, none a known magnet or with a U, 83 quadrupole couplings lay typically 10% from the measured ones, but small ones can be far off, and in four salts with nearly degenerate d orbitals Fe's Mössbauer splittings were mostly 1.6 to 3 times too large."}, "notes": ["The gradients are for atoms at rest. Vzz is the tensor's principal value of largest size. A coupling is the size of eQVzz/h, for the isotope's tabulated quadrupole moment Q (Stone, IAEA, INDC(NDS)-0833, 2021). A site's number counts its element's sites in the structure's order.", "Spin–orbit coupling is left out, which can move the gradients at and beside Pu. In our tests it moved some heavy elements' by next to nothing, and Bi's in Bi₂Se₃ by over half.", "The gradients are those of the magnetic state, whose order, uneven filling of the orbitals or slight distortion can give a site a gradient or an asymmetry that the structure's symmetry forbids. Where it makes a site's atoms differ, the largest is given. An NQR line leaves out the hyperfine field of that order, which would split it.", "The remaining notes are on the crystal's structure and ground state.", "A partly filled 5f shell has several states in r²SCAN, and a calculation can end in one that is up to 0.1 eV per atom above the lowest, with another gap and another ranking of the magnetic orders.", "r²SCAN puts the filled 5f levels of plutonium too high and the empty ones too low, so the real gap may be much wider than r²SCAN's.", "r²SCAN+rVV10 can choose the wrong magnetic order, or give one to a crystal that really has none."], "caution": "Some of these results are doubtful; see the notes after them.", "values": {"sites": {"Rb": {"Vzz_1e21_V_per_m2": -1.32, "asymmetry": 0.43, "Vzz_axis": "along a", "isotope": "87Rb", "quadrupole_coupling_size_MHz": 4.25, "highest_NQR_line_MHz": 2.19}, "Cd": {"Vzz_1e21_V_per_m2": 5.24, "asymmetry": 0.91}, "Pu": {"Vzz_1e21_V_per_m2": null}, "S1": {"Vzz_1e21_V_per_m2": 8.26, "asymmetry": 0.03, "isotope": "33S", "quadrupole_coupling_size_MHz": 13.9, "highest_NQR_line_MHz": 6.93}, "S2": {"Vzz_1e21_V_per_m2": -0.68, "asymmetry": 0.26, "isotope": "33S", "quadrupole_coupling_size_MHz": 1.14, "highest_NQR_line_MHz": 0.577}, "S3": {"Vzz_1e21_V_per_m2": -4.67, "asymmetry": 0.25, "isotope": "33S", "quadrupole_coupling_size_MHz": 7.83, "highest_NQR_line_MHz": 3.96}}}, "structure": {"cell": {"a": 8.76, "b": 4.228, "c": 9.751, "beta": 106.38}, "sites": [["Rb", "2e", 0.2126, 0.25, 0.2377], ["Cd", "2e", 0.0893, 0.25, 0.6116], ["Pu", "2e", 0.6715, 0.25, 0.1383], ["S", "2e", 0.1154, 0.25, 0.8707], ["S", "2e", 0.5324, 0.25, 0.8491], ["S", "2e", 0.7865, 0.25, 0.46]], "relaxed_in": "r²SCAN+rVV10", "starting_structure": "a calculated one from the Alexandria database"}, "ground_state": {"method": "r²SCAN+rVV10", "program": "dft", "energy_above_hull_meV_per_atom": 62, "magnetic_order": "ferromagnetic", "kind_of_order_is_decided_in_this_method": false}, "notes_on_the_results": {"notes": ["In 10²¹ V/m², Vzz comes out as −20.1 (asymmetry 0.46) at Pu. That isn't given as a value, since the f shell may be partly filled, and this calculation can't be relied on for which of its orbitals are filled.", "Where the asymmetry is near 1, Vzz's sign and axis say little.", "The remaining notes are on the crystal's structure and ground state.", "The ground state's moments on plutonium are the spins alone, without the orbital moments that spin–orbit coupling brings. The real moments on plutonium, and their order, may be quite different, or they may vanish.", "The magnetic order is undecided, since the lowest states are too close to rank with confidence."]}, "run_times": {"this_property": ["r²SCAN+rVV10 single point with electric field gradients (12 atoms, 120 k-points, spin-polarised): 61 s on 16 vCPUs (Intel Xeon)."]}}